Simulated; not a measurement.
{"formula": "ZrAuGa", "space_group": "P6_3mc", "property": "band gap", "method": {"name": "HSE06, without phonons or spin–orbit coupling", "program": "dft", "known_error": "In our tests HSE06 closed several narrow gaps, of up to 0.3 eV, and an optical one of 0.75 eV. A zero can also be false where the real crystal has a lower symmetry."}, "structure": {"cell": {"a": 4.381, "c": 6.707}, "sites": [["Zr", "2a", 0, 0, 0], ["Au", "2b", "1/3", "2/3", 0.1901], ["Ga", "2b", "1/3", "2/3", 0.7786]], "relaxed_in": "r²SCAN", "starting_structure": "a calculated one from the Alexandria database"}, "values": {"band_gap_eV": 0.0, "band_gap_with_spin_orbit_eV": null}, "ground_state": {"method": "r²SCAN", "program": "dft", "energy_above_hull_meV_per_atom": 0, "band_gap_eV": 0.0, "band_gap_with_spin_orbit_eV": 0.0, "magnetic_order": "none"}, "notes_on_the_results": {"notes": ["HSE06 with spin–orbit coupling wasn't run, since so plain a metal would have no gap with it either."]}, "run_times": {"this_property": ["HSE06 single point with band energies (6 atoms, 144 k-points, bands at 3 k-points): 23 s on 16 vCPUs (AMD EPYC)."]}}